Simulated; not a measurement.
{"formula": "FeOCl", "space_group": "Pmmn", "property": "relaxed structure and ground state", "method": {"name": "rVV10", "program": "VASP 6.6.1", "in_general": "The crystal is relaxed with density functional theory in VASP, a plane-wave PAW code, using rVV10, a nonlocal van der Waals functional, with spin. DFT starts from a learned potential's guess (PET-MAD or PET-OMat) where that lies near the starting structure, and from the starting structure too where the guess goes far. A few collinear magnetic orders are tried wherever a moment survives, and the relaxation keeps the starting symmetry unless such an order lowers it. All this is at 0 K, for perfectly ordered crystals, without zero-point energy, spin–orbit coupling or a Hubbard U. VASP gives the energies, forces and stresses, and our own optimiser moves the atoms and the cell, with the stress corrected for the finite cutoff.", "caveats": ["This functional's exchange is a GGA's, which makes a magnetic insulator's gap far too narrow, or closes it. In our test rev-vdW-DF2 gave NiCl₂ 1.0 eV, where HSE06 gave 4.2."]}, "notes": ["This functional's exchange is a GGA's, which makes a magnetic insulator's gap far too narrow, or closes it. In our test rev-vdW-DF2 gave NiCl₂ 1.0 eV, where HSE06 gave 4.2."], "values": {"volume_Å3_per_atom": 16.22, "density_g_per_cm3": 3.66, "formation_energy_eV_per_atom": -1.198, "band_gap_eV": 0.14, "least_direct_gap_eV": 0.3, "magnetic_order": "antiferromagnetic", "net_spin_moment_μB_per_formula_unit": 0.0, "largest_atomic_spin_moment_μB": 3.33}, "structure": {"origin_choice": 2, "cell": {"a": 3.405, "b": 3.669, "c": 7.79}, "sites": [["Fe", "2a", 0.25, 0.25, 0.1249], ["O", "2b", 0.25, 0.75, 0.0537], ["Cl", "2b", 0.25, 0.75, 0.6632]], "relaxed_in": "rVV10", "starting_structure": "a measured one from the Crystallography Open Database", "before_relaxation": {"space_group": "Pmmn", "origin_choice": 2, "cell": {"a": 3.302, "b": 3.78, "c": 7.917}, "sites": [["Fe", "2a", 0.25, 0.25, 0.1157], ["O", "2b", 0.25, 0.75, 0.0483], ["Cl", "2b", 0.25, 0.75, 0.67]]}}, "measured": ["Measured at an unlisted temperature: a = 3.302 Å, b = 3.780 Å and c = 7.917 Å (Lind, Acta Crystallographica B 26, 1058, 1970; COD 2106381). The relaxed volume is 1.5% smaller. In the measured cell, the relaxed fractional coordinates put every atom within 0.08 Å of its measured place."], "notes_on_the_results": {"notes": ["Relaxed FeOCl: space group Pmmn, 6 atoms in the primitive cell, 16.22 Å³ per atom, 3.66 g/cm³", "Neighbours: Fe has 4 O (2 at 1.92 and 2 at 2.20 Å, the nearest two 146° apart) and 2 Cl at 2.37 Å [FeO₄Cl₂ octahedron, uneven bonds, angles 79 to 102°]. O has 4 Fe (2 at 1.92 and 2 at 2.20 Å, the nearest two 146° apart). Cl has 2 Fe at 2.37 Å (92° apart). The shortest Fe–Fe distance is 3.17 Å.", "The strongest bonds, judged by their lengths, form layers, and the shortest contact between those is Cl–Cl at 3.57 Å.", "DFT ends in this structure both from the starting structure and from a learned potential's guess.", "Formation energy: −1.198 eV per atom, from ferromagnetic bcc Fe (space group Im-3m), O₂ molecules and Cl₂ molecules.", "Magnetism: antiferromagnetic, with no net moment. Spins are opposed in half of the Fe–Fe pairs at 3.17 Å and in all at 3.40 Å. The spins form alternating (110) layers, 2.5 Å apart. The pairs that O bridges at over 140° are Fe–O–Fe at 3.67 Å (146°), all opposed. The moments within atomic spheres, whose radii are about 0.4 of each atom's shortest bond and so grow with it, are Fe ±3.33 μB.", "This is the lowest state found from nine collinear starts. On the structure relaxed from parallel spins, rougher runs with fewer k-points give the states these energies in meV per Fe, by the share of Fe–Fe pairs that are opposed: this order (half at 3.12 Å, all at 3.32 Å, all at 3.73 Å and half at 6.44 Å), −264; half at 3.12 Å, half at 3.32 Å, all at 3.73 Å and half at 6.44 Å, −252; half at 3.12 Å, none at 3.32 Å, all at 3.73 Å and half at 6.44 Å, −229; half at 3.12 Å, all at 3.32 Å, none at 3.73 Å and half at 6.44 Å, −94; parallel, 0. With each relaxed and with the full k-points, this state lies 313 meV per Fe below parallel spins. The list leaves out further states, from −72 up.", "This order strains the crystal by up to 0.9%, which is averaged out in the structure above.", "Band gap (rVV10): 0.14 eV, indirect. The least direct gap is 0.30 eV. That is in the zone of the magnetic cell, which is twice as large as the crystal's primitive cell and folds its bands."]}, "run_times": {"this_calculation": ["VASP, rVV10 single point, 12 runs (light settings): from 27 s (6 atoms, 144 k-points) to 3.6 min (12 atoms, 72 k-points, spin-polarised) on 16 vCPUs, summing to 20 min.", "VASP, rVV10 single point (24 atoms, 36 k-points, spin-polarised, light settings): 5.7 min on 32 vCPUs (AMD EPYC).", "The learned potential PET-OMat, finite-difference Hessian to precondition DFT's relaxation, 7 runs: from 6 s to 9 s (both of those: 6 atoms) on 4 vCPUs (AMD EPYC), summing to 55 s.", "VASP, rVV10 relaxation, 7 runs (spin-polarised): from 3.5 min (6 atoms, 80 k-points, 6 steps) to 18 min (12 atoms, 60 k-points, 6 steps) on 16 vCPUs, summing to 75 min.", "VASP, rVV10 single point with band energies (12 atoms, 100 k-points, bands at 254 k-points, spin-polarised): 20 min on 16 vCPUs (AMD EPYC).", "Together these used 34 vCPU-hours."]}}